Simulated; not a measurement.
{"formula": "C16H16ClNO3S", "space_group": "P2_1", "property": "spin–orbit splittings at the band edges", "method": {"name": "r²SCAN with spin–orbit coupling", "program": "dft", "known_error": "In our tests on 11 semiconductors with no atom heavier than tellurium, r²SCAN's split-off energies were typically 5% under the measured ones (in Carrier and Wei, arXiv:cond-mat/0403409), while its gaps are usually too narrow, and its spin splittings have had only one test against measurement (Sakano et al., arXiv:1205.3005)."}, "notes": ["The bands, and so the gap, were made self-consistent with spin–orbit coupling, with no atom moved.", "Coordinates of k are in the reciprocal axes of the conventional cell.", "The remaining notes are on the crystal's structure and ground state.", "In a crystal of molecules, the gap in r²SCAN+rVV10 was typically 35 to 45% narrower than by G₀W₀ in our tests."], "structure": {"cell": {"a": 6.48, "b": 14.997, "c": 8.015, "beta": 103.96}, "sites": [["C", "2a", 0.0696, 0, 0.23], ["C", "2a", 0.0732, 0.6316, 0.0187], ["C", "2a", 0.0811, 0.852, 0.6116], ["C", "2a", 0.0948, 0.0769, 0.968], ["C", "2a", 0.0927, 0.3068, 0.3292], ["C", "2a", 0.1023, 0.5548, 0.7625], ["C", "2a", 0.1178, 0.3288, 0.6818], ["C", "2a", 0.1535, 0.3214, 0.1837], ["C", "2a", 0.1587, 0.9371, 0.3777], ["C", "2a", 0.1636, 0.0114, 0.0918], ["C", "2a", 0.1746, 0.6198, 0.8858], ["C", "2a", 0.2184, 0.2406, 0.4506], ["C", "2a", 0.3016, 0.9938, 0.5175], ["C", "2a", 0.3015, 0.2848, 0.6261], ["C", "2a", 0.3372, 0.2693, 0.1655], ["C", "2a", 0.3447, 0.5249, 0.34], ["H", "2a", 0.0042, 0.2772, 0.7026], ["H", "2a", 0.0798, 0.3684, 0.0842], ["H", "2a", 0.1265, 0.6837, 0.1132], ["H", "2a", 0.1168, 0.184, 0.4644], ["H", "2a", 0.1561, 0.9021, 0.7052], ["H", "2a", 0.1729, 0.0843, 0.8636], ["H", "2a", 0.1784, 0.5447, 0.6574], ["H", "2a", 0.1792, 0.3625, 0.8043], ["H", "2a", 0.2032, 0.802, 0.6016], ["H", "2a", 0.1888, 0.506, 0.356], ["H", "2a", 0.2601, 0.887, 0.337], ["H", "2a", 0.3085, 0.662, 0.8798], ["H", "2a", 0.3761, 0.2357, 0.7223], ["H", "2a", 0.372, 0.5961, 0.3615], ["H", "2a", 0.3637, 0.5075, 0.2126], ["H", "2a", 0.4185, 0.3355, 0.616], ["O", "2a", 0.2379, 0.0495, 0.6025], ["O", "2a", 0.4251, 0.2713, 0.0478], ["O", "2a", 0.5056, 0.9749, 0.5314], ["N", "2a", 0.0084, 0.3947, 0.5561], ["S", "2a", 0.4227, 0.1993, 0.3519], ["Cl", "2a", 0.3716, 0.9426, 0.0681]], "relaxed_in": "r²SCAN+rVV10", "starting_structure": "a measured one from the Crystallography Open Database"}, "values": {"r²SCAN_gap_without_the_coupling_eV": 3.22, "r²SCAN_gap_with_the_coupling_eV": 3.22, "valence_top_at": "Γ", "conduction_bottom_at": "near k = (0.17, 0, 0.42)", "valence_spin_splitting_meV": 0, "valence_spin_splitting_coefficient_α_eV_Å": "under 0.05", "conduction_spin_splitting_meV": 0}, "ground_state": {"method": "r²SCAN+rVV10", "program": "dft", "energy_above_hull_meV_per_atom": 238, "magnetic_order": "none"}, "notes_on_the_results": {"notes": ["Without the coupling, neither edge is a threefold level that lies clear of the other bands, so no split-off energy is given.", "Spins at the valence edge: the band's two branches lie within 1 meV of each other. Near Γ they have no splitting that is linear in k, or one with a coefficient under 0.05 eV Å. The fit gives about 0.007, which is too small to be resolved here.", "Spins at the conduction edge: the band's two branches lie within 1 meV of each other. The edge lies 0.164 Å⁻¹ from the zone-boundary point k = (0, 0, 0.5), where time reversal makes them meet, and 5.9 meV lower than the band there. That is more than the splitting, so the edge has been moved by something else, and no linear coefficient describes it.", "The remaining notes are on the crystal's structure and ground state.", "Its volume ends 5% smaller than in the measured structure from which it began. The calculation leaves out thermal and zero-point expansion."]}, "run_times": {"this_property": ["r²SCAN single point, 2 runs (76 atoms): 7 s (12 k-points) and 58 s (60 k-points) on 16 vCPUs.", "r²SCAN single point with band energies, 2 runs (76 atoms, 12 k-points): 60 s (bands at 35 k-points) and 2.2 min (bands at 81 k-points) on 16 vCPUs (Intel Xeon).", "r²SCAN+SOC single point with band energies (76 atoms, 12 k-points, with a search for the band edges over many further k-points): 4.8 min on 16 vCPUs (Intel Xeon).", "Together these used 2.4 vCPU-hours."]}}